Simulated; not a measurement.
{"material": "amorphous SiO₂/largely crystalline HfO₂ with an oxide layer of 75% Sn and 25% Tm", "family": "dipole layers between amorphous silica and largely crystalline hafnia", "design": {"dopant": "Sn", "codopant": "Tm", "share": 25}, "added_cations_1e14_per_cm2": {"Sn": 5.44, "Tm": 1.81}, "method": "Learned potentials made this structure. NEP89 quenched the two films, and PET-MAD relaxed them, and then, with every mass set to 25 u, melted the middle of the stack at 5000 K, held it at 3200 K for 4.5 ps, cooled it to 1400 K in 9 ps and then to 100 K, and relaxed it. r²SCAN in our DFT code at 500 eV (PAW, Γ point, dipole correction) then relaxed it for up to 12 steps, towards 0.12 eV/Å. Atoms tagged 0 stayed where the potentials put them, and those tagged 2 moved as one body. The undoped stacks' and crystalline oxides' values were calculated beforehand in our DFT code, with the same PAW files. A threshold shift is the vacuum step of a blank, which is the same stack with a layer of HfO₂, less this stack's. The learned potential is poor for open 4f shells, so it melted Lu in place of Tm, and only the DFT relaxation tells the two apart. There Tm is trivalent, with its 4f electrons held in the core, so their levels are left out of the gap.", "check_against_measurements": "This method missed its check: for six elements, differences between mean shifts were 0.32 V off, where 0.25 was allowed and predicting no change gives 0.44. That supports a large change's direction, and not its size. The other quantities are unchecked. No measured shift was compared for Sn. No measured shift was compared for Tm.", "limits": "There is no silicon channel, gate metal or fixed charge, and the layer was put at the interface by hand. The potentials have no explicit long-range electrostatics. PET-MAD's energies favour large dipoles more than r²SCAN's do, so it probably exaggerates differences between layers. The slab's free faces can set its gap. The melt's height is fixed by an assumed volume for each oxide, which the added thickness mostly repeats.", "note": "This is one small glass. Its step scatters from glass to glass by 0.6 to 1.2 V, depending on the layer, so only the mean of many is a prediction. A state's shares are as our DFT code divides it among the atoms, and another division would give other shares.", "caution": "Some of these results are doubtful; see the notes after them.", "zero_of_the_shifts": "The blank only adds HfO₂ to HfO₂, which should shift nothing, yet its vacuum step lies 0.26 ± 0.05 V from that of the stack with no layer, for an unknown cause. So the zero of these shifts is unsure by about that much, and those from the blank were mostly more negative than the measured ones. This layer's mean shift is negative from the blank and positive from the stack with no layer, so the calculation doesn't show which way it moves a threshold.", "threshold_shift_of_all_cells_V": {"mean": -0.07, "standard_error": 0.075, "cells": 117, "mean_from_the_stack_with_no_layer": 0.19}, "r2SCAN": {"vacuum_step_hafnia_less_silica_eV": -1.157, "slab_gap_eV": 1.837, "highest_filled_state_shares": {"O": 0.95, "Si": 0.0, "Hf": 0.05, "Tm": 0.0, "Sn": 0.0}, "lowest_empty_state_shares": {"O": 0.54, "Si": 0.02, "Hf": 0.04, "Tm": 0.01, "Sn": 0.39}, "threshold_shift_V": 0.131, "largest_force_left_eV_per_angstrom": 2.014, "dopants": {"Sn": {"effective_coordination_number": 4.2, "oxygen_bond_angstrom": 1.987, "share_of_its_oxygens_on_Si": 0.38, "share_of_its_oxygens_on_Hf": 0.5}, "Tm": {"effective_coordination_number": 5.14, "oxygen_bond_angstrom": 2.175, "share_of_its_oxygens_on_Si": 0.5, "share_of_its_oxygens_on_Hf": 0.5}}, "Si_O_Si_bridges": 42, "oxygens_on_one_Si": 12, "O_O_bonds": 0}, "structure_from_the_learned_potentials": {"cell_angstrom": [10.5, 10.5, 29.0], "elements": "O Si O Si O O O O O O Si O Si O O O O Si O Si O O O Si O O Si O O O O Si Si Si O O Si O Si O O O O O O O Si Si Si O Si O Si Si O Si O O O O Si O Si Si O O O O O O Si O O Hf O O O O O O O Hf O O Hf O O Hf Hf Hf Hf O O O O O Hf O O O O O Hf O Hf Hf Hf O Hf O Hf Hf O O O Hf O Hf Hf O O O O Hf O O O O O O Hf O O Hf O O Hf O O Hf Hf O O O O O Tm Sn Sn O O Sn O O O Sn O O O O Sn O O Sn O O Tm", "tags": "10001100010110110101101110011001111100011100111000100111100001000000010011211212221112221112221121211221212112211211211221221222211222112112221111111111111111111111111", "positions_angstrom": [[1.324, 3.764, 9.606], [8.499, 0.38, 6.333], [6.005, 5.307, 7.925], [9.253, 5.872, 6.868], [6.543, 2.47, 11.669], [7.226, 3.653, 9.463], [2.183, 1.842, 8.113], [8.112, 10.235, 7.776], [0.698, 2.908, 6.193], [5.826, 9.319, 9.463], [9.8, 2.844, 7.04], [0.008, 5.877, 10.069], [1.022, 2.239, 9.198], [5.594, 0.103, 7.306], [4.203, 2.766, 12.641], [9.011, 2.308, 10.95], [1.512, 9.627, 7.782], [4.559, 8.848, 10.394], [10.091, 1.973, 8.376], [9.473, 7.042, 9.722], [4.714, 3.694, 10.04], [7.318, 10.379, 5.321], [6.993, 1.06, 9.542], [5.255, 3.454, 11.625], [4.05, 9.931, 11.528], [7.854, 5.862, 6.035], [1.434, 7.113, 6.018], [10.256, 8.458, 9.988], [3.132, 8.522, 9.633], [1.994, 0.681, 5.753], [9.397, 4.352, 7.406], [10.456, 9.044, 11.493], [10.168, 1.392, 11.62], [2.816, 9.831, 12.58], [8.511, 5.877, 13.256], [5.009, 7.533, 11.188], [5.011, 2.874, 6.118], [5.503, 6.865, 5.817], [4.252, 7.87, 5.825], [8.228, 7.072, 10.82], [9.567, 10.378, 11.685], [0.919, 1.375, 10.554], [9.069, 6.907, 8.131], [4.816, 9.271, 5.109], [9.932, 7.907, 12.562], [1.475, 9.439, 11.776], [8.371, 7.281, 12.462], [2.5, 8.381, 8.174], [2.096, 2.129, 6.509], [8.59, 2.023, 6.31], [2.189, 8.188, 15.063], [5.71, 4.23, 5.536], [5.738, 3.947, 8.801], [1.208, 4.973, 10.703], [0.8, 4.516, 12.166], [7.515, 2.334, 10.372], [2.617, 5.795, 10.771], [1.685, 7.072, 7.638], [0.053, 6.23, 5.9], [9.991, 10.393, 6.026], [1.025, 9.971, 6.252], [5.622, 4.942, 12.093], [6.66, 10.376, 8.488], [6.28, 5.552, 6.324], [3.852, 8.416, 7.292], [5.303, 1.534, 5.236], [3.381, 3.003, 6.084], [5.571, 2.79, 7.662], [1.128, 8.597, 5.423], [1.268, 6.87, 14.921], [5.718, 0.02, 5.683], [2.946, 6.941, 5.332], [1.14, 0.272, 20.229], [7.709, 9.024, 18.067], [6.42, 9.216, 22.071], [2.598, 9.605, 18.407], [3.632, 5.787, 13.934], [6.417, 3.97, 22.072], [2.701, 0.729, 13.401], [8.17, 3.643, 23.883], [8.17, 8.895, 23.884], [4.668, 5.084, 22.366], [8.551, 9.196, 16.191], [8.283, 7.534, 19.243], [9.843, 1.189, 19.748], [9.918, 9.218, 22.067], [1.176, 1.201, 23.831], [8.168, 10.332, 22.357], [0.043, 3.745, 16.953], [3.012, 0.877, 19.572], [7.745, 3.972, 18.666], [9.922, 1.243, 21.876], [4.67, 1.201, 23.83], [2.916, 3.971, 22.073], [3.125, 2.794, 19.032], [0.185, 2.496, 18.6], [4.67, 10.331, 22.358], [4.734, 0.234, 20.332], [1.167, 3.641, 23.891], [8.445, 2.872, 17.056], [4.066, 4.485, 17.278], [6.419, 6.494, 21.881], [2.918, 7.747, 23.462], [8.084, 5.211, 20.302], [2.918, 2.494, 23.458], [4.587, 2.555, 17.222], [9.919, 2.497, 23.459], [1.231, 5.275, 20.198], [8.767, 0.99, 16.392], [1.164, 8.894, 23.885], [1.169, 5.082, 22.365], [9.9, 6.285, 19.644], [4.409, 0.641, 17.906], [2.921, 1.248, 21.87], [8.129, 10.352, 20.182], [2.991, 4.923, 19.088], [4.665, 3.641, 23.886], [6.068, 6.56, 19.621], [4.358, 8.686, 17.726], [9.922, 3.966, 22.072], [8.162, 1.204, 23.828], [6.618, 5.522, 18.083], [1.175, 6.454, 23.834], [1.168, 10.334, 22.357], [5.929, 8.592, 19.055], [2.923, 6.497, 21.878], [2.917, 9.222, 22.076], [9.918, 6.493, 21.881], [8.171, 6.453, 23.836], [0.423, 7.542, 18.524], [6.526, 1.104, 19.66], [6.417, 1.244, 21.872], [4.67, 8.891, 23.884], [6.42, 7.745, 23.463], [3.18, 2.033, 15.548], [8.161, 2.4, 19.95], [9.919, 7.75, 23.46], [9.384, 4.675, 15.431], [7.27, 0.514, 17.834], [6.417, 2.496, 23.456], [8.171, 5.083, 22.363], [4.669, 6.451, 23.84], [3.306, 7.751, 16.177], [4.724, 5.115, 20.267], [0.091, 1.884, 13.076], [9.484, 4.995, 18.186], [2.862, 5.43, 15.815], [7.421, 4.934, 14.974], [4.032, 6.132, 12.116], [1.322, 3.976, 15.045], [2.909, 8.619, 13.668], [4.649, 1.57, 14.182], [4.078, 6.921, 18.658], [0.133, 1.738, 15.967], [5.242, 10.22, 14.151], [0.834, 9.177, 17.646], [1.308, 9.404, 15.724], [9.789, 10.349, 18.069], [5.716, 2.562, 15.546], [1.584, 4.944, 17.53], [1.45, 2.021, 14.494], [5.999, 2.803, 18.661], [6.09, 8.704, 16.538], [6.965, 9.44, 14.81], [7.335, 8.239, 13.245], [7.86, 0.728, 14.709], [0.107, 5.454, 13.861]]}, "structure_after_r2SCAN": {"cell_angstrom": [10.5, 10.5, 29.0], "elements": "O Si O Si O O O O O O Si O Si O O O O Si O Si O O O Si O O Si O O O O Si Si Si O O Si O Si O O O O O O O Si Si Si O Si O Si Si O Si O O O O Si O Si Si O O O O O O Si O O Hf O O O O O O O Hf O O Hf O O Hf Hf Hf Hf O O O O O Hf O O O O O Hf O Hf Hf Hf O Hf O Hf Hf O O O Hf O Hf Hf O O O O Hf O O O O O O Hf O O Hf O O Hf O O Hf Hf O O O O O Tm Sn Sn O O Sn O O O Sn O O O O Sn O O Sn O O Tm", "tags": "10001100010110110101101110011001111100011100111000100111100001000000010011211212221112221112221121211221212112211211211221221222211222112112221111111111111111111111111", "positions_angstrom": [[1.413, 3.69, 9.665], [8.499, 0.38, 6.333], [6.005, 5.307, 7.925], [9.253, 5.872, 6.868], [6.256, 2.383, 11.673], [7.148, 3.633, 9.594], [2.183, 1.842, 8.113], [8.112, 10.235, 7.776], [0.698, 2.908, 6.193], [5.833, 9.3, 9.408], [9.8, 2.844, 7.04], [0.106, 5.835, 9.955], [1.019, 2.199, 9.196], [5.594, 0.103, 7.306], [4.022, 3.133, 12.551], [8.863, 2.225, 11.083], [1.512, 9.627, 7.782], [4.55, 8.909, 10.323], [10.091, 1.973, 8.376], [9.496, 6.956, 9.716], [4.574, 3.681, 9.897], [7.318, 10.379, 5.321], [6.947, 1.042, 9.561], [5.134, 3.588, 11.44], [3.997, 10.078, 11.346], [7.854, 5.862, 6.035], [1.434, 7.113, 6.018], [10.238, 8.376, 10.08], [3.112, 8.468, 9.642], [1.994, 0.681, 5.753], [9.397, 4.352, 7.406], [10.403, 8.944, 11.589], [10.09, 1.296, 11.605], [2.864, 9.897, 12.498], [8.207, 5.865, 13.417], [5.062, 7.676, 11.191], [5.011, 2.874, 6.118], [5.503, 6.865, 5.817], [4.252, 7.87, 5.825], [8.242, 6.841, 10.801], [9.508, 10.276, 11.74], [0.813, 1.278, 10.51], [9.069, 6.907, 8.131], [4.816, 9.271, 5.109], [9.805, 7.746, 12.601], [1.416, 9.359, 11.963], [8.187, 7.164, 12.425], [2.5, 8.381, 8.174], [2.096, 2.129, 6.509], [8.59, 2.023, 6.31], [2.395, 8.13, 14.826], [5.71, 4.23, 5.536], [5.738, 3.947, 8.801], [1.227, 4.925, 10.701], [0.619, 4.449, 12.096], [7.396, 2.278, 10.461], [2.614, 5.764, 10.976], [1.685, 7.072, 7.638], [0.053, 6.23, 5.9], [9.991, 10.393, 6.026], [1.025, 9.971, 6.252], [5.729, 5.033, 11.742], [6.66, 10.376, 8.488], [6.28, 5.552, 6.324], [3.852, 8.416, 7.292], [5.303, 1.534, 5.236], [3.381, 3.003, 6.084], [5.571, 2.79, 7.662], [1.128, 8.597, 5.423], [1.607, 6.771, 14.433], [5.718, 0.02, 5.683], [2.946, 6.941, 5.332], [1.292, 0.023, 19.695], [7.951, 8.964, 17.624], [6.559, 9.006, 21.579], [2.871, 9.751, 17.83], [4.27, 5.983, 13.95], [6.557, 3.759, 21.581], [2.844, 0.825, 13.275], [8.31, 3.433, 23.392], [8.309, 8.684, 23.392], [4.807, 4.873, 21.874], [8.671, 9.218, 15.698], [8.561, 7.351, 18.589], [9.956, 0.937, 19.323], [10.058, 9.007, 21.576], [1.316, 0.991, 23.339], [8.308, 10.122, 21.866], [0.341, 3.706, 16.7], [3.164, 0.796, 19.22], [8.07, 3.686, 18.403], [10.061, 1.032, 21.385], [4.81, 0.991, 23.338], [3.055, 3.76, 21.581], [3.294, 2.721, 18.615], [0.234, 2.34, 18.244], [4.81, 10.121, 21.867], [4.842, -0.074, 19.846], [1.306, 3.431, 23.399], [8.562, 2.868, 16.532], [4.301, 4.623, 17.067], [6.558, 6.283, 21.39], [3.058, 7.537, 22.971], [8.086, 5.172, 19.785], [3.058, 2.284, 22.966], [4.643, 2.692, 17.104], [10.059, 2.286, 22.967], [1.358, 5.128, 19.785], [9.018, 0.932, 15.946], [1.304, 8.684, 23.393], [1.308, 4.872, 21.874], [10.14, 6.206, 19.255], [4.848, 0.7, 17.608], [3.061, 1.037, 21.379], [8.233, 10.122, 19.638], [3.183, 5.159, 18.789], [4.804, 3.431, 23.395], [6.403, 6.335, 19.075], [4.598, 8.658, 17.417], [10.061, 3.756, 21.58], [8.301, 0.994, 23.336], [7.023, 5.288, 17.239], [1.314, 6.244, 23.343], [1.307, 10.123, 21.866], [6.242, 8.379, 18.635], [3.063, 6.287, 21.387], [3.057, 9.011, 21.584], [10.058, 6.283, 21.389], [8.31, 6.243, 23.345], [0.856, 7.464, 18.342], [6.584, 0.914, 19.148], [6.556, 1.034, 21.38], [4.81, 8.681, 23.392], [6.559, 7.535, 22.971], [3.565, 2.447, 15.236], [8.321, 2.161, 19.605], [10.059, 7.539, 22.968], [9.482, 4.77, 15.322], [7.538, 0.498, 17.364], [6.556, 2.286, 22.964], [8.31, 4.873, 21.872], [4.808, 6.24, 23.349], [3.391, 7.68, 16.035], [5.017, 4.958, 19.74], [0.134, 1.802, 13.016], [9.738, 4.792, 17.946], [3.072, 5.297, 15.476], [7.562, 4.573, 15.302], [4.182, 6.241, 12.102], [1.396, 4.014, 14.746], [3.248, 8.714, 13.559], [4.962, 1.951, 13.858], [4.273, 6.94, 18.415], [0.464, 1.691, 15.725], [5.397, 10.62, 14.032], [1.087, 9.092, 17.387], [1.355, 9.234, 15.429], [9.96, 10.171, 17.604], [6.154, 3.276, 15.082], [1.794, 4.848, 17.209], [1.651, 2.112, 14.194], [6.226, 2.781, 18.354], [6.189, 8.742, 16.142], [7.043, 9.562, 14.474], [7.202, 8.312, 12.934], [8.051, 0.806, 14.3], [0.014, 5.593, 13.68]]}, "notes_on_the_results": {"known_limit": "Where our DFT code holds a lanthanide's 4f shell in the core, it uses pslibrary's PAW files with an added f projector. That projector was set by agreement with VASP, so a repeat in VASP isn't wholly independent. "}, "run_times": ["melt and quench of 2 cells with the learned potential PET-MAD, 64 runs (167 atoms): 2,134 to 5,450 s each on 4 vCPUs (AMD EPYC, Intel Xeon).", "r²SCAN relaxation in our DFT code, 127 runs (167 atoms): 148 to 1,973 s each on 16 vCPUs (AMD EPYC, Intel Xeon).", "HSE06 single point in our DFT code, 4 runs (167 atoms): 492 to 807 s each on 16 vCPUs (AMD EPYC)."]}